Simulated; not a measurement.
{"formula": "Ni5Pt6In", "space_group": "P2/m", "property": "orbital make-up of the electronic states", "method": {"name": "r²SCAN, with Löwdin's projections of the states", "program": "our DFT code", "known_error": "In our tests on 61 crystals, our DFT code and VASP agreed within 0.05 eV on a centre and 1 point on a share nine times in ten, but another choice of orbitals often changes a share by 10 to 60% of itself, and typically moves a centre by 0.1 eV, or by 0.3 for an early metal's d and 0.7 for a metal's p."}, "notes": ["Our DFT code projects the states on free atoms' orbitals, made orthogonal by Löwdin's method, and our own script averages over energy, so counts and shares are approximate.", "A shell's centre is the mean energy of the middle 80% of its filled states, over all its element's atoms, and its marks are the means around their 10% and 90% points. Its count includes its share of the bonds, so a formally empty shell has one too.", "Energies are from the Fermi level, and states are counted down to −12 eV, or −17 for In 5s and In 5p. A shell may have gaps between its marks, so its centre is a mean and needn't be a level. Weight in a distant band can pull a mark far out, and the centre too.", "Densities of states are of both spins, and are converged to about 5%, except beside narrow peaks and in dips. Those at the Fermi level are averaged over about 0.1 eV, so beside a steep edge they take in its tail.", "The rest of the states lies in shells that aren't named, such as most elements' outer s, or in no orbital, as between the atoms. Most metals' empty p shells aren't projected on, so their neighbours' counts and shares take in part of that weight.", "These states are calculated without spin–orbit coupling, which would split In 5p and Pt 5d.", "The remaining notes are on the crystal's structure and ground state.", "r²SCAN can give a metal moments that are too large, or that the real one lacks, and can choose the wrong order."], "structure": {"cell": {"a": 4.557, "b": 5.544, "c": 6.608, "beta": 93.74}, "sites": [["Ni", "1a", 0, 0, 0], ["Ni", "2m", 0.3234, 0, 0.6745], ["Ni", "2n", 0.3335, 0.5, 0.6636], ["Pt", "2j", 0.5, 0.2396, 0], ["Pt", "4o", 0.1812, 0.2461, 0.3454], ["In", "1b", 0, 0.5, 0]], "relaxed_in": "r²SCAN", "starting_structure": "a calculated one from the Alexandria database"}, "values": {"filled_shells": {"Ni 3d": {"electrons_per_atom": 8.7, "centre_eV": -2.12, "lower_mark_eV": -4.4, "upper_mark_eV": -0.7}, "Pt 5d": {"electrons_per_atom": 9.0, "centre_eV": -3.58, "lower_mark_eV": -5.8, "upper_mark_eV": -1.1}, "In 5s": {"electrons_per_atom": 1.2, "centre_eV": -7.11, "lower_mark_eV": -9.5, "upper_mark_eV": -1.6}, "In 5p": {"electrons_per_atom": 2.4, "centre_eV": -4.67, "lower_mark_eV": -7.5, "upper_mark_eV": -1.3}}, "states_at_the_fermi_level_per_eV_per_atom": 0.81, "mean_states_per_eV_per_atom_in_ranges_from_the_fermi_level": {"−1.5 to 0 eV": 1.39, "−0.3 to 0 eV": 0.7, "0 to 0.3 eV": 0.9, "0 to 1.5 eV": 0.54}, "shares_at_the_fermi_level_percent": {"Ni 3d": 59, "Pt 5d": 30, "In 5p": 2, "In 5s": 1, "the rest": 9}, "states_at_the_fermi_level_per_eV_per_atom_of_its_element": {"Ni 3d": 1.14, "Pt 5d": 0.48, "In 5s": 0.082, "In 5p": 0.19}}, "ground_state": {"method": "r²SCAN", "program": "our DFT code", "energy_above_hull_meV_per_atom": 35, "magnetic_order": "ferromagnetic"}, "notes_on_the_results": {"notes": ["Within 1.5 eV of the Fermi level the density of states, per eV and atom and averaged over about 0.1 eV, is highest (2.07) at the lower end of that range. Within 1.5 eV of the Fermi level it is lowest (0.25) at +1.45 eV."]}, "run_times": {"this_property": ["Our DFT code, r²SCAN single point with density of states (12 atoms, 336 k-points, 1,800-point k-mesh for the density of states, spin-polarised): 8.9 min on 16 vCPUs (Intel Xeon)."]}}